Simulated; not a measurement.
{"material": "amorphous SiO₂/largely crystalline HfO₂ with an oxide layer of 50% Ce and 50% Ti", "family": "dipole layers between amorphous silica and largely crystalline hafnia", "design": {"dopant": "Ti", "codopant": "Ce", "share": 50}, "added_cations_1e14_per_cm2": {"Ce": 3.63, "Ti": 3.63}, "method": "Learned potentials made this structure. NEP89 quenched the two films, and PET-MAD relaxed them, and then, with every mass set to 25 u, melted the middle of the stack at 5000 K, held it at 3200 K for 4.5 ps, cooled it to 1400 K in 9 ps and then to 100 K, and relaxed it. r²SCAN at 500 eV (PAW, Γ point, dipole correction) then relaxed it for up to 12 steps, towards 0.12 eV/Å. Atoms tagged 0 stayed where the potentials put them, and those tagged 2 moved as one body. The undoped stacks' and crystalline oxides' values were calculated beforehand in the DFT code, with the same PAW files. A threshold shift is the vacuum step of a blank, which is the same stack with a layer of HfO₂, less this stack's.", "check_against_measurements": "This method missed its check: for six elements, differences between mean shifts were 0.32 V off, where 0.25 was allowed and predicting no change gives 0.44. That supports a large change's direction, and not its size. The other quantities are unchecked. No measured shift was compared for Ce. Measured with Ti alone, in other stacks: about +0.25 V for 1 nm of its oxide (Maeng et al., Applied Physics Letters 96, 082905, 2010).", "limits": "There is no silicon channel, gate metal or fixed charge, and the layer was put at the interface by hand. The potentials have no explicit long-range electrostatics. PET-MAD's energies favour large dipoles more than r²SCAN's do, so it probably exaggerates differences between layers. The slab's free faces can set its gap. The melt's height is fixed by an assumed volume for each oxide, which the added thickness mostly repeats.", "note": "This is one small glass. Its step scatters from glass to glass by 0.6 to 1.2 V, depending on the layer, so only the mean of many is a prediction. A state's shares are as the DFT code divides it among the atoms, and another division would give other shares.", "zero_of_the_shifts": "The blank only adds HfO₂ to HfO₂, which should shift nothing, yet its vacuum step lies 0.26 ± 0.05 V from that of the stack with no layer, for an unknown cause. So the zero of these shifts is unsure by about that much, and those from the blank were mostly more negative than the measured ones.", "threshold_shift_of_all_cells_V": {"mean": -0.348, "standard_error": 0.055, "cells": 124, "mean_from_the_stack_with_no_layer": -0.085}, "r2SCAN": {"vacuum_step_hafnia_less_silica_eV": -0.845, "slab_gap_eV": 0.915, "highest_filled_state_shares": {"O": 0.94, "Si": 0.0, "Hf": 0.04, "Ce": 0.02, "Ti": 0.0}, "lowest_empty_state_shares": {"O": 0.04, "Si": 0.0, "Hf": 0.0, "Ce": 0.96, "Ti": 0.0}, "threshold_shift_V": -0.544, "largest_force_left_eV_per_angstrom": 0.094, "dopants": {"Ce": {"effective_coordination_number": 4.6, "oxygen_bond_angstrom": 2.205, "share_of_its_oxygens_on_Si": 0.33, "share_of_its_oxygens_on_Hf": 0.57}, "Ti": {"effective_coordination_number": 4.42, "oxygen_bond_angstrom": 1.873, "share_of_its_oxygens_on_Si": 0.24, "share_of_its_oxygens_on_Hf": 0.53}}, "Si_O_Si_bridges": 42, "oxygens_on_one_Si": 12, "O_O_bonds": 0}, "structure_from_the_learned_potentials": {"cell_angstrom": [10.5, 10.5, 29.0], "elements": "O O O Si O O Si Si O O O O O O Si O O Si Si O O O Si O O Si Si Si Si O O O Si Si O O O O O O O O O Si O Si O O O O O O Si Si Si O Si O Si O Si O O Si O Si Si O O O O O O O Hf O O O Hf O O O Hf O O O O Hf Hf Hf O Hf Hf Hf O Hf Hf O Hf O Hf Hf O O O Hf Hf O O O O O Hf O O O Hf O O O Hf Hf O Hf O Hf Hf O O O O O O O O O Hf O O O O O O O O Ce O O Ce O Ti Ti Ti O O O Ce O O O O O Ce O O O O Ti", "tags": "001010111011001110000110000011110101011110001100110011000111111100001100212122211211121222112121112111212212211112122212222121111112221122221212111111111111111111111111", "positions_angstrom": [[1.993, 1.491, 8.764], [4.124, 2.274, 7.368], [2.829, 6.593, 14.811], [9.264, 4.665, 5.843], [8.699, 8.795, 9.812], [5.684, 2.677, 5.336], [5.063, 9.648, 9.311], [2.892, 2.851, 11.252], [5.578, 0.452, 10.135], [8.797, 4.752, 7.398], [6.907, 9.276, 11.654], [0.973, 5.685, 9.449], [2.145, 7.383, 7.828], [10.11, 0.345, 8.52], [6.595, 5.254, 10.662], [10.157, 8.463, 12.573], [3.517, 3.151, 9.781], [0.971, 0.713, 7.757], [4.201, 2.12, 5.762], [4.209, 0.537, 5.4], [8.827, 8.846, 5.853], [5.688, 6.945, 17.411], [8.71, 10.282, 9.126], [0.707, 1.694, 6.474], [6.186, 9.282, 5.832], [2.077, 8.446, 6.595], [9.853, 7.606, 6.163], [4.667, 9.713, 6.22], [3.737, 8.984, 11.799], [4.146, 4.984, 16.532], [7.409, 4.184, 11.585], [6.707, 4.728, 9.102], [0.854, 7.152, 8.792], [8.912, 3.703, 11.199], [7.365, 2.613, 7.467], [5.098, 5.359, 11.218], [4.688, 10.034, 7.809], [2.08, 9.157, 12.084], [1.485, 6.593, 11.859], [0.77, 8.227, 10.008], [4.277, 7.649, 12.424], [10.065, 7.369, 7.789], [2.804, 2.816, 5.189], [7.881, 3.848, 8.385], [3.805, 9.11, 10.195], [2.273, 0.38, 12.899], [1.689, 9.894, 7.2], [1.978, 3.761, 7.466], [9.854, 5.039, 11.384], [7.371, 6.685, 10.825], [3.549, 8.567, 5.92], [7.71, 10.076, 7.856], [1.322, 5.905, 14.978], [0.884, 5.31, 11.024], [2.926, 2.761, 8.335], [8.186, 3.61, 5.17], [1.425, 3.113, 6.08], [6.127, 8.421, 9.327], [6.78, 0.382, 11.261], [8.972, 7.39, 17.663], [7.305, 8.235, 10.443], [8.1, 0.73, 10.319], [6.422, 1.244, 12.566], [0.857, 8.11, 11.62], [9.304, 6.249, 5.427], [7.235, 2.443, 5.845], [7.643, 9.903, 6.246], [7.726, 0.898, 5.554], [8.858, 3.338, 9.596], [1.774, 4.028, 11.394], [0.268, 4.088, 5.51], [0.856, 7.983, 5.611], [8.446, 4.894, 23.777], [9.62, 8.493, 20.217], [1.902, 3.141, 23.401], [1.706, 2.071, 16.769], [8.444, 1.394, 23.773], [0.431, 10.142, 22.016], [9.817, 8.391, 22.303], [4.244, 2.779, 17.947], [7.613, 4.813, 15.991], [0.429, 3.143, 22.014], [2.53, 3.913, 17.075], [2.012, 1.593, 19.687], [7.231, 1.794, 16.094], [3.154, 10.149, 21.818], [4.398, 8.17, 20.132], [1.903, 10.142, 23.404], [1.903, 6.64, 23.397], [7.154, 6.641, 23.405], [9.722, 10.254, 18.181], [3.533, 3.079, 19.769], [4.569, 8.394, 22.3], [3.04, 0.164, 16.271], [3.197, 8.394, 23.77], [8.216, 10.043, 19.584], [8.95, 6.613, 19.64], [7.215, 8.117, 19.568], [7.15, 3.141, 23.402], [7.026, 10.018, 17.701], [8.277, 3.165, 19.64], [2.462, 6.657, 19.724], [0.754, 1.393, 23.83], [4.811, 1.165, 15.717], [3.197, 4.891, 23.768], [9.817, 1.392, 22.302], [3.16, 10.236, 19.623], [6.006, 8.396, 23.83], [5.679, 3.141, 22.012], [4.081, 8.889, 15.872], [4.278, 0.065, 17.975], [1.414, 4.627, 13.961], [4.955, 1.864, 13.821], [3.156, 6.643, 21.814], [2.826, 1.28, 14.22], [5.681, 6.644, 22.015], [4.564, 1.391, 22.302], [0.756, 4.895, 23.827], [1.894, 8.578, 19.802], [8.405, 10.142, 21.819], [7.152, 10.142, 23.402], [9.815, 4.892, 22.302], [8.447, 8.392, 23.775], [5.937, 1.428, 17.671], [0.756, 8.389, 23.828], [5.767, 6.733, 19.43], [0.423, 1.393, 18.445], [2.095, 1.474, 11.65], [5.378, 3.772, 14.39], [9.658, 1.471, 20.153], [2.174, 4.375, 18.941], [8.404, 6.642, 21.819], [0.431, 6.641, 22.008], [6.005, 4.892, 23.827], [3.94, 10.379, 12.649], [4.371, 5.122, 20.129], [4.568, 4.892, 22.298], [6.003, 1.391, 23.828], [3.15, 3.138, 21.815], [3.196, 1.394, 23.778], [7.258, 5.406, 19.55], [8.401, 3.146, 21.818], [1.81, 10.286, 17.983], [5.683, 10.143, 22.009], [6.968, 3.262, 18.066], [0.414, 2.58, 13.819], [8.982, 9.168, 15.281], [9.591, 4.744, 20.23], [0.578, 8.401, 17.827], [5.472, 6.462, 14.799], [5.826, 4.954, 15.722], [4.005, 7.174, 16.283], [8.251, 3.159, 16.536], [1.37, 9.421, 15.672], [2.95, 7.136, 17.808], [1.202, 5.242, 16.442], [7.411, 8.347, 16.594], [4.467, 1.323, 20.265], [0.557, 6.587, 19.043], [9.535, 2.89, 17.993], [7.158, 1.285, 19.526], [3.972, 3.072, 12.416], [4.082, 5.597, 13.058], [0.269, 7.112, 14.825], [9.625, 2.862, 15.242], [9.536, 2.602, 12.172], [0.728, 0.228, 13.491], [0.016, 8.955, 14.426]]}, "structure_after_r2SCAN": {"cell_angstrom": [10.5, 10.5, 29.0], "elements": "O O O Si O O Si Si O O O O O O Si O O Si Si O O O Si O O Si Si Si Si O O O Si Si O O O O O O O O O Si O Si O O O O O O Si Si Si O Si O Si O Si O O Si O Si Si O O O O O O O Hf O O O Hf O O O Hf O O O O Hf Hf Hf O Hf Hf Hf O Hf Hf O Hf O Hf Hf O O O Hf Hf O O O O O Hf O O O Hf O O O Hf Hf O Hf O Hf Hf O O O O O O O O O Hf O O O O O O O O Ce O O Ce O Ti Ti Ti O O O Ce O O O O O Ce O O O O Ti", "tags": "001010111011001110000110000011110101011110001100110011000111111100001100212122211211121222112121112111212212211112122212222121111112221122221212111111111111111111111111", "positions_angstrom": [[1.993, 1.491, 8.764], [4.124, 2.274, 7.368], [2.925, 6.744, 14.742], [9.264, 4.665, 5.843], [8.707, 8.772, 9.789], [5.684, 2.677, 5.336], [5.077, 9.635, 9.299], [2.89, 2.874, 11.22], [5.606, 0.431, 10.123], [8.797, 4.752, 7.398], [6.93, 9.261, 11.637], [0.932, 5.682, 9.446], [2.145, 7.383, 7.828], [10.11, 0.345, 8.52], [6.589, 5.244, 10.647], [10.178, 8.533, 12.51], [3.528, 3.18, 9.764], [0.971, 0.713, 7.757], [4.201, 2.12, 5.762], [4.209, 0.537, 5.4], [8.827, 8.846, 5.853], [5.872, 7.015, 17.273], [8.72, 10.265, 9.116], [0.707, 1.694, 6.474], [6.186, 9.282, 5.832], [2.077, 8.446, 6.595], [9.853, 7.606, 6.163], [4.667, 9.713, 6.22], [3.772, 8.98, 11.767], [4.245, 5.082, 16.369], [7.399, 4.171, 11.571], [6.703, 4.726, 9.09], [0.854, 7.152, 8.792], [8.904, 3.698, 11.192], [7.365, 2.613, 7.467], [5.088, 5.351, 11.197], [4.688, 10.034, 7.809], [2.122, 9.142, 12.094], [1.477, 6.597, 11.831], [0.808, 8.253, 9.984], [4.334, 7.65, 12.372], [10.065, 7.369, 7.789], [2.804, 2.816, 5.189], [7.881, 3.848, 8.385], [3.8, 9.116, 10.165], [2.334, 0.387, 12.858], [1.689, 9.894, 7.2], [1.978, 3.761, 7.466], [9.841, 5.035, 11.432], [7.376, 6.668, 10.819], [3.549, 8.567, 5.92], [7.71, 10.076, 7.856], [1.454, 5.982, 14.906], [0.856, 5.311, 11.018], [2.926, 2.761, 8.335], [8.186, 3.61, 5.17], [1.425, 3.113, 6.08], [6.128, 8.4, 9.321], [6.817, 0.365, 11.238], [9.174, 7.464, 17.547], [7.316, 8.215, 10.427], [8.131, 0.717, 10.309], [6.482, 1.252, 12.527], [0.882, 8.129, 11.591], [9.304, 6.249, 5.427], [7.235, 2.443, 5.845], [7.643, 9.903, 6.246], [7.726, 0.898, 5.554], [8.868, 3.351, 9.59], [1.708, 3.988, 11.35], [0.268, 4.088, 5.51], [0.856, 7.983, 5.611], [8.696, 4.987, 23.645], [9.854, 8.584, 20.063], [2.151, 3.234, 23.269], [1.861, 2.15, 16.654], [8.693, 1.487, 23.64], [0.68, 10.235, 21.884], [10.066, 8.484, 22.17], [4.416, 2.874, 17.794], [7.721, 4.89, 15.857], [0.678, 3.236, 21.882], [2.658, 3.995, 16.966], [2.235, 1.683, 19.567], [7.418, 1.867, 16.012], [3.403, 10.242, 21.686], [4.635, 8.263, 20.002], [2.152, 10.235, 23.271], [2.152, 6.733, 23.265], [7.403, 6.734, 23.273], [9.909, 10.349, 18.062], [3.743, 3.164, 19.638], [4.818, 8.487, 22.167], [3.2, 0.216, 16.184], [3.446, 8.487, 23.637], [8.428, 10.124, 19.477], [9.167, 6.683, 19.528], [7.432, 8.2, 19.422], [7.399, 3.234, 23.27], [7.194, 10.09, 17.588], [8.496, 3.259, 19.527], [2.679, 6.729, 19.632], [1.003, 1.486, 23.697], [4.962, 1.228, 15.611], [3.446, 4.984, 23.635], [10.066, 1.485, 22.17], [3.376, 10.322, 19.514], [6.255, 8.488, 23.697], [5.928, 3.234, 21.879], [4.241, 8.969, 15.745], [4.479, 0.135, 17.861], [1.701, 4.698, 13.903], [5.006, 1.89, 13.734], [3.405, 6.736, 21.681], [2.909, 1.293, 14.163], [5.93, 6.736, 21.883], [4.813, 1.484, 22.17], [1.005, 4.988, 23.695], [2.123, 8.651, 19.709], [8.654, 10.235, 21.686], [7.401, 10.235, 23.269], [10.064, 4.985, 22.17], [8.696, 8.485, 23.643], [6.118, 1.514, 17.596], [1.005, 8.482, 23.696], [5.976, 6.812, 19.31], [0.622, 1.48, 18.341], [2.138, 1.472, 11.605], [5.454, 3.799, 14.286], [9.89, 1.57, 20.034], [2.364, 4.458, 18.831], [8.653, 6.735, 21.687], [0.68, 6.734, 21.875], [6.254, 4.985, 23.694], [3.989, 10.385, 12.593], [4.587, 5.227, 19.983], [4.817, 4.985, 22.165], [6.252, 1.484, 23.696], [3.399, 3.23, 21.682], [3.445, 1.486, 23.645], [7.473, 5.493, 19.426], [8.65, 3.238, 21.685], [2.009, 10.37, 17.891], [5.932, 10.236, 21.877], [7.142, 3.362, 17.972], [0.512, 2.66, 13.695], [9.124, 9.259, 15.213], [9.819, 4.823, 20.094], [0.762, 8.488, 17.778], [5.564, 6.491, 14.641], [5.941, 4.996, 15.58], [4.167, 7.26, 16.191], [8.396, 3.259, 16.451], [1.507, 9.438, 15.599], [3.139, 7.228, 17.706], [1.314, 5.331, 16.366], [7.588, 8.41, 16.509], [4.711, 1.427, 20.112], [0.773, 6.665, 18.956], [9.714, 2.96, 17.867], [7.388, 1.364, 19.397], [3.945, 3.119, 12.394], [4.096, 5.619, 13.056], [0.361, 7.139, 14.676], [9.804, 3.089, 15.13], [9.542, 2.582, 12.139], [0.792, 0.278, 13.453], [0.146, 9.008, 14.353]]}, "run_times": ["melt and quench of 2 cells with the learned potential PET-MAD, 64 runs (168 atoms): 2,435 to 5,540 s each on 4 vCPUs (AMD EPYC, Intel Xeon).", "r²SCAN relaxation, 128 runs (168 atoms): 388 to 6,854 s each on 16 vCPUs (AMD EPYC, Intel Xeon).", "HSE06 single point, 3 runs (168 atoms): 588 to 840 s each on 16 vCPUs (AMD EPYC)."]}